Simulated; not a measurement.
{"formula": "Mn2FeGe5", "space_group": "P-4n2", "property": "relaxed structure and formation energy", "method": {"name": "r²SCAN", "program": "dft", "known_error": "On magnetic metals in our tests, it missed measured formation enthalpies by 0.08 eV per atom and volumes by 2% on average. Its competing phases and elements may have used one too. Put on one zero, their energies agreed within 0.13 meV per atom in nine of ten, but about one magnetic run in fifty ended in another state."}, "notes": ["A learned potential took the relaxation's first steps, and DFT finished it. No distortion of lower symmetry was looked for, except any that an order of spins or orbitals brings, so the crystal may be unstable against one.", "The hull is built from a list of measured and predicted phases of these elements, in the same method. Most of those were relaxed by a learned potential and then loosely by DFT, which in a few left the potential's cell as it was.", "In our tests the cohesive energies of 22 transition metals missed by 0.4 eV per atom on average, and a compound carries its elements' errors in proportion.", "A label such as Mn1 counts that element's sites, in the structure's order.", "The formation energy is relative to antiferromagnetic δ-Mn (lower in r²SCAN than its usual form), ferromagnetic bcc Fe and diamond Ge.", "Our list of phases has no other structure of this formula, so none was compared.", "The relaxed crystal is itself among the listed phases, one from the Materials Project.", "r²SCAN puts the magnetic metals Cr, Fe and Co too low in energy beside many of their compounds, so one that has been made can seem unstable, most of all where that element is among its competing phases. In our tests, the formation energies of CoSb, Co₂P, Zr₂Co, HfCo₂, FeGe, FeSi and Cr₃Si lay about 0.1 to 0.2 eV per atom above measured ones, but those of Pt's alloys with Cr or Fe (CrPt₃, FePt, FePt₃ and Fe₃Pt) lay about as far below.", "r²SCAN can give a metal moments that are too large, or that the real one lacks, and can choose the wrong order."], "caution": "Some of these results are doubtful; see the notes after them.", "values": {"formation_energy_eV_per_atom": 0.065, "energy_above_hull_meV_per_atom": 165, "cohesive_energy_eV_per_atom": 3.75, "band_gap_eV": 0.0, "states_at_fermi_level_per_eV_per_atom": 0.03, "unenhanced_sommerfeld_coefficient_mJ_per_K2_per_mol_of_atoms": 0.07, "density_g_per_cm3": 7.59, "volume_Å3_per_atom": 14.47, "magnetic_order": "ferrimagnetic", "kind_of_order_is_decided_in_this_method": true, "net_moment_μB_per_formula_unit": 0.0, "dimensions_of_bonding": 3, "is_polar": false, "nearest_neighbours_Å": {"Mn–Ge": 2.4, "Fe–Ge": 2.41}, "neighbours": {"Mn1": "8 Ge (4 at 2.47 and 4 at 2.57 Å) [distorted triangular dodecahedron]", "Mn2": "6 Ge (4 at 2.42 and 2 at 2.64 Å)", "Mn3": "8 Ge at 2.40 to 2.91 Å", "Fe": "8 Ge at 2.41 to 2.70 Å", "Ge1": "3 Mn (2 at 2.40 and 1 at 2.64 Å), 2 Fe at 2.70 Å and 3 Ge (2 at 2.71 and 1 at 2.86 Å)", "Ge2": "2 Mn at 2.45 and 2.47 Å, 2 Fe at 2.51 and 2.55 Å and 6 Ge at 2.78 to 3.04 Å", "Ge3": "1 Fe at 2.41 Å, 4 Mn at 2.42 to 2.91 Å and 2 Ge at 2.71 and 2.78 Å"}, "shortest_distances_of_other_pairs_Å": {"Mn–Mn": 3.09, "Mn–Fe": 3.11}, "lowest_mixture_of_other_formulas": [{"formula": "Ge", "share_of_atoms": 0.417}, {"formula": "Mn4FeGe3", "space_group": "P-31m", "share_of_atoms": 0.333, "formation_energy_eV_per_atom": -0.181, "structure_is_from": "the Materials Project"}, {"formula": "MnFeGe", "space_group": "Pnma", "share_of_atoms": 0.25, "formation_energy_eV_per_atom": -0.157, "structure_is_by_analogy": true}], "energy_above_that_mixture_meV_per_atom": 165}, "structure": {"cell": {"a": 5.753, "c": 13.987}, "sites": [["Mn", "2a", 0, 0, 0], ["Mn", "2c", 0, 0.5, 0.25], ["Mn", "4e", 0, 0, 0.33], ["Fe", "4h", 0, 0.5, 0.5865], ["Ge", "4f", 0.3241, 0.1759, 0.25], ["Ge", "8i", 0.1604, 0.2704, 0.4485], ["Ge", "8i", 0.1638, 0.8041, 0.1507]], "relaxed_in": "r²SCAN", "before_relaxation": {"source": "a calculated one from the Materials Project", "space_group": "P-4n2", "cell": {"a": 5.689, "c": 13.697}, "sites": [["Mn", "2a", 0, 0, 0], ["Mn", "2c", 0, 0.5, 0.25], ["Mn", "4e", 0, 0, 0.3279], ["Fe", "4h", 0, 0.5, 0.5868], ["Ge", "4f", 0.3247, 0.1753, 0.25], ["Ge", "8i", 0.1563, 0.2692, 0.4482], ["Ge", "8i", 0.159, 0.8034, 0.1517]]}}, "notes_on_the_results": {"notes": ["The states at the Fermi level are averaged over about 0.1 eV. Its bands overlap so little that this average may be what gives it most of them, so they and the Sommerfeld coefficient are only rough.", "Any gap is under 0.05 eV, as the valence and conduction bands touch or nearly do. They are at most 0.03 eV apart."]}, "run_times": {"relaxation_and_ground_state": ["The learned potential PET-OMat, first guess at the structure, which DFT may not use (32 atoms): 10 s on 4 vCPUs (AMD EPYC).", "r²SCAN single point (32 atoms, 32 k-points, spin-polarised): 98 s on 4 vCPUs (AMD EPYC).", "r²SCAN single point, 87 runs (spin-polarised): from 32 s (32 atoms, 100 k-points, light settings) to 2.7 min (64 atoms, 50 k-points, light settings) on 16 vCPUs (AMD EPYC), summing to 89 min.", "r²SCAN relaxation, 3 runs (32 atoms, 100 k-points, spin-polarised): from 97 s (6 steps) to 4.5 min (7 steps) on 16 vCPUs (AMD EPYC), summing to 8.2 min.", "r²SCAN single point, with its SCF unconverged, 2 runs (32 atoms, 100 k-points, spin-polarised, light settings): 13 to 23 min each on 16 vCPUs (AMD EPYC).", "r²SCAN single point, 2 runs (32 atoms, 100 k-points, spin-polarised, light settings): 5.8 to 14 min each on 32 vCPUs.", "r²SCAN single point with band energies, 5 runs (32 atoms, 100 k-points, spin-polarised): from 65 s (bands at 8 k-points) to 95 s (bands at 23 k-points) on 16 vCPUs (AMD EPYC), summing to 6.4 min.", "Together these used 48 vCPU-hours."]}}